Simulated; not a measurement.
{"formula": "BaSr2O3", "space_group": "P-3m1", "property": "infrared spectrum", "method": {"name": "r²SCAN, from the harmonic vibrations at Γ and the Born charges", "program": "dft", "known_error": "In our tests of r²SCAN on 200 measured infrared and Raman lines of 41 crystals, half of the frequencies were within 1.6% and nine in ten within 7%, soft ones worst, but no intensity was compared with a measurement."}, "notes": ["By symmetry, the optical modes are 2A1g + 2Eg, seen in Raman spectra alone; and 3A2u + 3Eu, seen in infrared spectra alone.", "Only a few kinds of bond are examined in naming a mode's motion, so it may also stretch others.", "The lines are at their harmonic, transverse frequencies. Stability away from Γ wasn't calculated. Intensities are areas, averaged over directions and for a mole of the formula as it's written. A relative one has the largest as 100, and is null where symmetry forbids the line. Brackets give the direction of the field that is absorbed. Only the main shares of the kinetic energy are given.", "The remaining notes are on the crystal's structure and ground state.", "The gap in r²SCAN is typically 20 to 30% too narrow, by our tests."], "structure": {"cell": {"a": 3.731, "c": 9.195}, "sites": [["Ba", "1a", 0, 0, 0], ["Sr", "2d", "1/3", "2/3", 0.3404], ["O", "1b", 0, 0, 0.5], ["O", "2d", "1/3", "2/3", 0.8189]], "relaxed_in": "r²SCAN", "starting_structure": "a calculated one from the Open Quantum Materials Database"}, "values": {"infrared_active_lines": 6, "strongest_line_cm-1": 177, "its_intensity_km_per_mol": 2577, "total_intensity_km_per_mol": 4039, "highest_polar_longitudinal_frequency_cm-1": 449, "lines": [{"frequency_cm-1": 67, "symmetry": "Eu (⊥ c)", "relative_intensity": 2, "raman_active": false, "kinetic_energy": "Ba 61%, Sr 36%"}, {"frequency_cm-1": 90, "symmetry": "Eg", "relative_intensity": null, "raman_active": true, "kinetic_energy": "Sr 98%"}, {"frequency_cm-1": 156, "symmetry": "A2u (∥ c)", "relative_intensity": 9, "raman_active": false, "kinetic_energy": "Ba 57%, O 24%, Sr 19%"}, {"frequency_cm-1": 177, "symmetry": "Eu (⊥ c)", "relative_intensity": 100, "raman_active": false, "kinetic_energy": "O 84%", "motion": "stretches Sr–O"}, {"frequency_cm-1": 184, "symmetry": "A2u (∥ c)", "relative_intensity": 44, "raman_active": false, "kinetic_energy": "O 68%, Sr 30%", "motion": "stretches Sr–O"}, {"frequency_cm-1": 185, "symmetry": "A1g", "relative_intensity": null, "raman_active": true, "kinetic_energy": "Sr 93%"}, {"frequency_cm-1": 231, "symmetry": "Eg", "relative_intensity": null, "raman_active": true, "kinetic_energy": "O 98%", "motion": "stretches Sr–O and Ba–O"}, {"frequency_cm-1": 244, "symmetry": "Eu (⊥ c)", "relative_intensity": 2, "raman_active": false, "kinetic_energy": "O 99%", "motion": "stretches Sr–O"}, {"frequency_cm-1": 424, "symmetry": "A2u (∥ c)", "relative_intensity": 0, "raman_active": false, "kinetic_energy": "O 95%", "motion": "stretches Sr–O"}, {"frequency_cm-1": 433, "symmetry": "A1g", "relative_intensity": null, "raman_active": true, "kinetic_energy": "O 93%"}]}, "ground_state": {"method": "r²SCAN", "program": "dft", "energy_above_hull_meV_per_atom": 20, "magnetic_order": "none"}, "notes_on_the_results": {"notes": ["The Born charges, as means over directions and each element's atoms, are 2.69 for Ba, 2.44 for Sr and −2.52 for O."]}, "run_times": {"this_property": ["r²SCAN DFPT Γ-point phonons, permittivity and Born charges with their ground state (6 atoms, 72 k-points, further k-points of its own for the field's response): 23 s on 4 vCPUs (Intel Xeon Platinum 8488C)."]}}